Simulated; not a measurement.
{"formula": "Cs2HgSn3S8", "space_group": "P2_12_12_1", "property": "orbital make-up of the electronic states", "method": {"name": "r²SCAN+rVV10, with Löwdin's projections of the states", "program": "our DFT code", "known_error": "In our tests on 61 crystals, our DFT code and VASP agreed within 0.05 eV on a centre and 1 point on a share nine times in ten, but another choice of orbitals often changes a share by 10 to 60% of itself, and typically moves a centre by 0.1 eV, or by 0.3 for an early metal's d and 0.7 for a metal's p."}, "notes": ["Our DFT code projects the states on free atoms' orbitals, made orthogonal by Löwdin's method, and our own script averages over energy, so counts and shares are approximate.", "A shell's centre is the mean energy of the middle 80% of its filled states, over all its element's atoms, and its marks are the means around their 10% and 90% points. Its count includes its share of the bonds, so a formally empty shell has one too.", "Energies are from the valence-band top, and states are counted down to −17 eV. A shell may have gaps between its marks, so its centre is a mean and needn't be a level. Weight in a distant band can pull a mark far out, and the centre too.", "The shares of the highest filled and the lowest empty state are means over any states that are degenerate with them. Those within 0.3 eV can differ, since a flatter band nearby can outweigh that state.", "The rest of the states lies in shells that aren't named, such as most elements' outer s, or in no orbital, as between the atoms. Most metals' empty p shells aren't projected on, so their neighbours' counts and shares take in part of that weight.", "The empty d shell of Cs isn't projected on, so the other atoms' shares take in part of that weight.", "These states are calculated without spin–orbit coupling, which would split Cs 5p, Hg 5d and Sn 5p.", "The remaining notes are on the crystal's structure and ground state.", "The gap in r²SCAN+rVV10 is typically 20 to 30% too narrow, by our tests."], "structure": {"cell": {"a": 7.676, "b": 12.216, "c": 17.966}, "sites": [["Cs", "4a", 0.2353, 0.1836, 0.1594], ["Cs", "4a", 0.2468, 0.1297, 0.5515], ["Hg", "4a", 0.0262, 0.9956, 0.3488], ["Sn", "4a", 0.0147, 0.4787, 0.653], ["Sn", "4a", 0.2318, 0.4242, 0.9845], ["Sn", "4a", 0.2364, 0.4487, 0.322], ["S", "4a", 0.0059, 0.1013, 0.7385], ["S", "4a", 0.0018, 0.614, 0.5518], ["S", "4a", 0.0246, 0.8815, 0.2283], ["S", "4a", 0.0334, 0.8687, 0.4617], ["S", "4a", 0.2305, 0.8625, 0.8528], ["S", "4a", 0.2316, 0.6282, 0.1594], ["S", "4a", 0.2365, 0.6178, 0.9506], ["S", "4a", 0.2421, 0.6422, 0.3575]], "relaxed_in": "r²SCAN+rVV10", "starting_structure": "a measured one from the Crystallography Open Database"}, "values": {"filled_shells": {"Cs 5p": {"electrons_per_atom": 6.0, "centre_eV": -7.45, "lower_mark_eV": -7.7, "upper_mark_eV": -7.3}, "Hg 5d": {"electrons_per_atom": 9.9, "centre_eV": -5.75, "lower_mark_eV": -6.4, "upper_mark_eV": -4.2}, "Sn 5s": {"electrons_per_atom": 1.2, "centre_eV": -7.99, "lower_mark_eV": -13.4, "upper_mark_eV": -5.1}, "Sn 5p": {"electrons_per_atom": 2.0, "centre_eV": null, "lower_mark_eV": null, "upper_mark_eV": -1.9}, "S 3p": {"electrons_per_atom": 4.7, "centre_eV": -1.79, "lower_mark_eV": -4.9, "upper_mark_eV": -0.4}}, "shares_within_0.3_eV_of_the_valence_band_top_percent": {"S 3p": 91, "Hg 5d": 5, "Sn 5p": 1, "the rest": 3}, "shares_within_0.3_eV_of_the_conduction_band_bottom_percent": {"S 3p": 41, "Sn 5s": 27, "Sn 5p": 4, "the rest": 28}, "shares_of_the_highest_filled_state_percent": {"S 3p": 92, "Hg 5d": 4, "Sn 5p": 1, "the rest": 2}, "shares_of_the_lowest_empty_state_percent": {"S 3p": 38, "Sn 5s": 26, "Sn 5p": 3, "the rest": 33}}, "ground_state": {"method": "r²SCAN+rVV10", "program": "our DFT code", "energy_above_hull_meV_per_atom": 3, "magnetic_order": "none"}, "notes_on_the_results": {"notes": ["Part of Sn 5p lies far down, among the s bands, which pull its lower mark down to −12.2 eV, and can pull its centre too, which comes out at −5.45 eV, so neither is given as a value.", "The highest energy at which Cs 5p holds most of the states is −7.33 eV, and the next band begins 0.20 eV above that."]}, "run_times": {"this_property": ["Our DFT code, r²SCAN+rVV10 single point with density of states (56 atoms, 36 k-points, 160-point k-mesh for the density of states): 9.5 min on 16 vCPUs (AMD EPYC)."]}}